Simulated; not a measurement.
{"subject": "InSb with Se on 3.12% of the Sb sites (4.5×10²⁰ cm⁻³)", "series": ["Dopants on 3.12% of the Sb sites of InSb (4.5×10²⁰ cm⁻³)", "Se on Sb in InSb"], "host": {"name": "InSb", "space_group": "F-43m", "conventional_vectors_ang": {"a": [6.521, 0.0, 0.0], "b": [0.0, 6.521, 0.0], "c": [0.0, 0.0, 6.521]}, "about": "Its lattice was relaxed beforehand in our DFT code, with r²SCAN+rVV10.", "conduction_edge_at": "Γ", "valence_edge_at": "Γ"}, "cell": {"about": "One neutral dopant in a periodic cell with the undoped lattice, so the dopants form an ordered array, all of them substitutional, with no pairs, clusters or compensating defects. It doesn't show whether so much can be dissolved, or how much of it would be active in a real sample. In particular, one neutral dopant can't form a negative DX centre by taking another's electron.", "formula": "In32Sb31Se", "nearest_dopants_apart_ang": 13.0, "vectors_ang": [[13.041, 0.0, 0.0], [0.0, 13.041, 0.0], [0.0, 0.0, 13.041]]}, "structure": {"method": "r²SCAN in VASP 6.6.1 (our patched build), on a k-mesh of 3×3×3, through Γ, with our own optimiser. PBEsol first relaxed 6 starts with no symmetry in a cell of 64 atoms: the dopant on its site, with its neighbours moved out or in, with a bond broken in either of two ways, and shaken. r²SCAN then relaxed the lowest few there, each with the symmetry that it nearly had, and the best once more with no symmetry and a bond stretched. A form with less symmetry is taken only if it's lower by about 0.03 eV. In r²SCAN, a dopant whose valence differs from the replaced atom's began with a moment, and unless one is given lost it, or was lower without it. A hybrid's own relaxation, which wasn't run, might trap a carrier that this leaves free.", "site": "Sb site, beside 4 In", "point_group": "-43m", "keeps_the_site's_symmetry": true, "dopant's_move_ang": 0.0, "bonds_ang": ["In 2.784", "In 2.784", "In 2.784", "In 2.784"], "the_replaced_atom's_bonds_ang": ["In 2.824", "In 2.824", "In 2.824", "In 2.824"], "atoms_near_the_dopant_ang": ["Se 0.000 0.000 0.000", "In 1.608 -1.608 1.608", "In 1.608 1.608 -1.608", "In -1.608 -1.608 -1.608", "In -1.608 1.608 1.608"]}, "lattice_strain": {"method": "r²SCAN in VASP 6.6.1 (our patched build): the doped cell's stress, less the undoped cell's and corrected for the plane waves' cutoff and the forces left on its atoms, over the host's stiffness. This is the strain that would free the cell, to first order, averaged over the dopant's orientations. It includes the free carriers' own effect. The bands below are at the undoped lattice, and the gap's further change is the undoped host's under this strain, in r²SCAN.", "known_error": "Against measured lattices, for 17 dopants in Si, Ge, diamond, GaAs, GaSb and two oxides, the median error in the strain over the dopants' density was 0.25 Å³, or 9%, with every sign right, which passed our check. In those oxides, Nb's in SrTiO₃ was 1% too large, and Sn's in In₂O₃ 37% too small. It has no layered host. ", "mean_linear_strain_percent": 0.005, "linear_strain_over_the_dopants'_density_ang3": 0.11, "gap's_further_change_eV": -0.001}, "bands": {"method": "Each method is a self-consistent run in VASP 6.6.1 (our patched build) on the structure above, with a Gaussian smearing of 0.08 eV and no spin–orbit coupling. Our own script unfolds its orbitals by projecting them on the host's Bloch states. A doped cell's band edge is where most of the weight of the host's edge state has gone, so the dopant's own states may lie in the gap beyond it. Where the dopant splits degenerate states, an edge or valley is the mean of those that fold onto one k-point of the cell. Changes are from the same cell with no dopant, and an edge's own shift is against the mean potential at the cores of the host's atoms beyond the dopant's neighbours. A share on an atom is that of the weight within all the atoms' spheres. Carriers count as free where over half of their orbital (or 35%, if that gives a whole number of them) lies on the host's few states nearest the edge, or nearly all on its nearest dozen, and the edge itself holds some. Two filled orbitals that share one such state evenly count as one. The plane waves reach 330 eV, with the PAW files In_d_GW, Sb_GW and Se_GW. The undoped host's Fermi surface for that many carriers comes from fine k-meshes of its primitive cell, in the same method, at 0 K, and gives the rigid bands' values. The unfolded band's shift and slope at 2 pairs of k-points then give the values with the dopant, and those with the same carriers in a uniform background in its place. Those points lie away from the array's Bragg planes, on HSE06's surface for the nearest of 0.5, 1, 2 or 3 carriers in the cell. An ordered array also slows an orbital just by mixing in the host's states that it folds nearby, as a random alloy wouldn't. So the slope is divided by that which the same mixture of up to 14 of the nearest would have in the rigid bands. The Fermi level and the edges keep the array's repulsion between those states, except among nearly level ones, whose mean is taken. The optical mass is ne²/ε₀ωp², with ωp unscreened, so a measured plasma edge lies lower by about √ε∞. It has no enhancement by phonons. None of these functionals has the carriers' dynamical screening, which narrows a real doped crystal's gap, and only the hybrid has part of their exchange. The absorption edge is the lowest vertical transition that the carriers don't block, whether or not it's allowed, with no excitons or band tails. The band that holds no carriers is taken to shift as its edge does. The array folds host states near the conduction edge onto each other, and the dopant's self-consistent potential mixes them. The scattering potential is the root-mean-square matrix element between those that first become nearly level, about 0.74 eV from the edge and 0.83 Å⁻¹ apart, times the cell's volume. Where a second band is nearly level at the same wavevector, the mean includes the element with it too, which may be zero by symmetry. In the Born approximation the rate of scattering between them goes as its square. It isn't a mobility, and says nothing of scattering between other states. It's left out where the dopant mixes them strongly with further levels.", "known_error": "The masses missed our check against measured plasma energies: for 10 pairs of host and dopant, HSE06's median error was 32%, and the meta-GGAs' 19 to 34%. In HSE06, Mo in In₂O₃ got no mass, and counts as a miss. P in Ge was within 1%, Sn in In₂O₃ about 10% too light, C in GaAs 45% too heavy, and Nb in SrTiO₃ 65% too light. Two labs' masses for Al in ZnO themselves differ by a factor of 1.8. The rise of the absorption edge, or of the Fermi level over the valence edge, missed our check: for 10 donors in oxides and GaN, HSE06's was always above the measured one, by a median of 0.24 eV, or 82%, and the meta-GGAs' by 0.23 to 0.29 eV. It had the right order in 39 of the 41 pairs of one lab's samples that differ by over 0.05 eV. The gap's narrowing by carriers missed our check: for Si in β-Ga₂O₃ and Zn in GaAs, HSE06 gave only about 12% of that inferred from measurements, and the meta-GGAs about 5%. In our tests on F in ZnO and Al in Si, a cutoff of 620 eV with finer grids moved the meta-GGAs' change of gap, Fermi level and mass by at most 1%. For Al in 54 atoms of Si, a finer k-mesh moved HSE06's by 3%, 1% and under 1%. The array's shape matters. For 147 dopants in two shapes of cell, scaled to one concentration, r²SCAN's change of gap differed by a median of 0.012 eV (28% of it), and for one in ten by over 0.04 eV, or more than its own size. Between two shapes of cell, for 120 donors and acceptors in r²SCAN, the dopant's effect on the Fermi level differed by a median of 0.006 eV (2% of its depth), and for one in ten by over 0.04 eV (9%). Its effect on the mass differed by under 4% of the mass for nine in ten. ", "HSE06, a screened hybrid": {"k_mesh": "2×2×2, shifted off Γ", "spin": "It was run without spin.", "outcome": "Each dopant gives 1 free electron to the host's conduction band, or 4.5×10²⁰ cm⁻³.", "undoped_gap_eV": 0.317, "gap_change_eV": -0.127, "conduction_edge": {"shift_eV": -0.194, "weight_kept_percent": 89, "on_the_dopant_percent": 2.0, "split_between": [{"shift_eV": -0.194, "weight_percent": 89}, {"shift_eV": 0.523, "weight_percent": 8}]}, "valence_edge": {"shift_eV": -0.067, "weight_kept_percent": 97, "on_the_dopant_percent": 1.0}, "free_electrons": {"with_the_dopant": {"fermi_level_above_the_conduction_edge_eV": 1.076, "fermi_level_above_the_valence_edge_eV": 1.266, "absorption_edge's_rise_eV": 1.002, "optical_mass_in_electron_masses": 0.17, "unscreened_plasma_energy_eV": 1.91}, "undoped_in_a_uniform_background": {"gap_change_eV": -0.012, "fermi_level_above_the_conduction_edge_eV": 0.973, "absorption_edge's_rise_eV": 1.014, "optical_mass_in_electron_masses": 0.175, "unscreened_plasma_energy_eV": 1.89}, "undoped_with_rigid_bands": {"fermi_level_above_the_conduction_edge_eV": 0.979, "absorption_edge's_rise_eV": 1.031, "optical_mass_in_electron_masses": 0.176, "unscreened_plasma_energy_eV": 1.88, "states_at_the_fermi_level_per_eV_cm3": 2.5e+21}}, "band_at_the_fermi_surface": {"slope_over_the_undoped_band's": 1.03, "with_only_the_seven_nearest_put_down_to_the_array": 1.03, "with_the_array's_own_slowing": 1.03, "weight_kept_percent": 93, "on_the_dopant_percent": 3.6, "mostly_in_its_shell": "s", "on_the_replaced_atom_when_undoped_percent": 1.5}, "scattering_potential_for_electrons_eV_ang3": 260.0, "notes": ["The dopant's effect on the Fermi level's depth is uncertain, as another method's note shows."]}, "r²SCAN, a meta-GGA": {"k_mesh": "6×6×6, shifted off Γ", "spin": "It was run without spin.", "outcome": "Each dopant gives 1 free electron to the host's conduction band, or 4.5×10²⁰ cm⁻³.", "gap_change_eV": -0.106, "conduction_edge": {"shift_eV": -0.173, "weight_kept_percent": 90, "on_the_dopant_percent": 1.8, "split_between": [{"shift_eV": -0.173, "weight_percent": 89}, {"shift_eV": 0.491, "weight_percent": 8}]}, "valence_edge": {"shift_eV": -0.067, "weight_kept_percent": 97, "on_the_dopant_percent": 1.1}, "free_electrons": {"with_the_dopant": {"fermi_level_above_the_conduction_edge_eV": 1.032, "fermi_level_above_the_valence_edge_eV": 1.032, "absorption_edge's_rise_eV": 0.972, "optical_mass_in_electron_masses": 0.174, "unscreened_plasma_energy_eV": 1.89}, "undoped_in_a_uniform_background": {"gap_change_eV": -0.002, "fermi_level_above_the_conduction_edge_eV": 0.938, "absorption_edge's_rise_eV": 0.982, "optical_mass_in_electron_masses": 0.179, "unscreened_plasma_energy_eV": 1.87}, "undoped_with_rigid_bands": {"fermi_level_above_the_conduction_edge_eV": 0.942, "absorption_edge's_rise_eV": 0.988, "optical_mass_in_electron_masses": 0.179, "unscreened_plasma_energy_eV": 1.86, "states_at_the_fermi_level_per_eV_cm3": 2.6e+21}, "rigid_bands'_change_with_spin_orbit_coupling": {"fermi_level's_depth_eV": -0.122, "optical_mass_percent": -1}}, "band_at_the_fermi_surface": {"slope_over_the_undoped_band's": 1.03, "with_only_the_seven_nearest_put_down_to_the_array": 1.03, "with_the_array's_own_slowing": 1.03, "weight_kept_percent": 93, "on_the_dopant_percent": 3.4, "mostly_in_its_shell": "s", "on_the_replaced_atom_when_undoped_percent": 1.4}, "scattering_potential_for_electrons_eV_ang3": 230.0, "notes": ["The dopant's effect on the Fermi level's depth is uncertain. Against the uniform background it's +0.09 eV by the sampled k-points, but +0.03 eV by the two cells' own k-meshes, of a depth of 1.03 eV.", "The conduction edge has fallen below the valence edge, so the gap is inverted."]}, "TASK, a meta-GGA made for band gaps": {"k_mesh": "6×6×6, shifted off Γ", "spin": "It was run without spin.", "outcome": "Each dopant gives 1 free electron to the host's conduction band, or 4.5×10²⁰ cm⁻³.", "gap_change_eV": -0.101, "conduction_edge": {"shift_eV": -0.174, "weight_kept_percent": 92, "on_the_dopant_percent": 1.9}, "valence_edge": {"shift_eV": -0.073, "weight_kept_percent": 97, "on_the_dopant_percent": 1.0}, "free_electrons": {"with_the_dopant": {"fermi_level_above_the_conduction_edge_eV": 1.061, "fermi_level_above_the_valence_edge_eV": 1.363, "absorption_edge's_rise_eV": 1.026, "optical_mass_in_electron_masses": 0.208, "unscreened_plasma_energy_eV": 1.73}, "undoped_in_a_uniform_background": {"gap_change_eV": -0.009, "fermi_level_above_the_conduction_edge_eV": 0.991, "absorption_edge's_rise_eV": 1.047, "optical_mass_in_electron_masses": 0.19, "unscreened_plasma_energy_eV": 1.81}, "undoped_with_rigid_bands": {"fermi_level_above_the_conduction_edge_eV": 0.994, "absorption_edge's_rise_eV": 1.06, "optical_mass_in_electron_masses": 0.191, "unscreened_plasma_energy_eV": 1.8, "states_at_the_fermi_level_per_eV_cm3": 2.8e+21}}, "band_at_the_fermi_surface": {"slope_over_the_undoped_band's": 0.92, "at_each_pair_of_k_points": [0.91, 0.92], "with_only_the_seven_nearest_put_down_to_the_array": 0.9, "with_the_array's_own_slowing": 0.79, "weight_kept_percent": 89, "on_the_dopant_percent": 3.6, "mostly_in_its_shell": "s", "on_the_replaced_atom_when_undoped_percent": 1.6}, "scattering_potential_for_electrons_eV_ang3": 240.0, "notes": ["The dopant's effect on the Fermi level's depth is uncertain. Against the uniform background it's +0.07 eV by the sampled k-points, but +0.03 eV by the two cells' own k-meshes, of a depth of 1.06 eV."]}, "LAK, a meta-GGA made for gaps and bonding": {"k_mesh": "6×6×6, shifted off Γ", "spin": "It was run without spin.", "outcome": "Each dopant gives 1 free electron to the host's conduction band, or 4.5×10²⁰ cm⁻³.", "gap_change_eV": -0.114, "conduction_edge": {"shift_eV": -0.18, "weight_kept_percent": 88, "on_the_dopant_percent": 2.1, "split_between": [{"shift_eV": -0.18, "weight_percent": 87}, {"shift_eV": 0.426, "weight_percent": 9}]}, "valence_edge": {"shift_eV": -0.066, "weight_kept_percent": 97, "on_the_dopant_percent": 1.0}, "free_electrons": {"with_the_dopant": {"fermi_level_above_the_conduction_edge_eV": 0.959, "fermi_level_above_the_valence_edge_eV": 1.191, "absorption_edge's_rise_eV": 0.891, "optical_mass_in_electron_masses": 0.178, "unscreened_plasma_energy_eV": 1.87}, "undoped_in_a_uniform_background": {"gap_change_eV": -0.005, "fermi_level_above_the_conduction_edge_eV": 0.859, "absorption_edge's_rise_eV": 0.9, "optical_mass_in_electron_masses": 0.184, "unscreened_plasma_energy_eV": 1.84}, "undoped_with_rigid_bands": {"fermi_level_above_the_conduction_edge_eV": 0.861, "absorption_edge's_rise_eV": 0.907, "optical_mass_in_electron_masses": 0.184, "unscreened_plasma_energy_eV": 1.84, "states_at_the_fermi_level_per_eV_cm3": 2.7e+21}}, "band_at_the_fermi_surface": {"slope_over_the_undoped_band's": 1.04, "with_only_the_seven_nearest_put_down_to_the_array": 1.04, "with_the_array's_own_slowing": 1.04, "weight_kept_percent": 93, "on_the_dopant_percent": 3.6, "mostly_in_its_shell": "s", "on_the_replaced_atom_when_undoped_percent": 1.5}, "scattering_potential_for_electrons_eV_ang3": 240.0, "notes": ["The dopant's effect on the Fermi level's depth is uncertain. Against the uniform background it's +0.10 eV by the sampled k-points, but +0.03 eV by the two cells' own k-meshes, of a depth of 0.96 eV."]}}, "run_times": ["PBEsol relaxation of a doped cell in VASP, 6 runs (64 atoms): 280 to 514 s each on 8 vCPUs (AMD EPYC, Intel Xeon).", "r²SCAN relaxation of a doped cell in VASP, 2 runs (64 atoms): 425 to 3,821 s each on 32 vCPUs (AMD EPYC).", "r²SCAN bands of the doped cell in VASP (64 atoms): 799 s on 32 vCPUs (AMD EPYC).", "r²SCAN stress of the doped cell in VASP (64 atoms): 1,491 s on 32 vCPUs (Intel Xeon).", "r²SCAN stress of the undoped cell in VASP (64 atoms): 1,483 s on 32 vCPUs (AMD EPYC).", "r²SCAN bands of the undoped cell in VASP (64 atoms): 1,337 s on 32 vCPUs (AMD EPYC).", "r²SCAN bands of the undoped cell with carriers in a uniform background in VASP (64 atoms): 1,053 s on 32 vCPUs (Intel Xeon).", "TASK bands of the doped cell in VASP (64 atoms): 1,164 s on 32 vCPUs (Intel Xeon).", "TASK bands of the undoped cell in VASP (64 atoms): 1,021 s on 32 vCPUs (Intel Xeon).", "TASK bands of the undoped cell with carriers in a uniform background in VASP (64 atoms): 1,226 s on 32 vCPUs (AMD EPYC).", "LAK bands of the doped cell in VASP (64 atoms): 1,128 s on 32 vCPUs (AMD EPYC).", "LAK bands of the undoped cell in VASP (64 atoms): 1,173 s on 32 vCPUs (AMD EPYC).", "LAK bands of the undoped cell with carriers in a uniform background in VASP (64 atoms): 1,298 s on 32 vCPUs (AMD EPYC).", "HSE06 bands of the doped cell in VASP (64 atoms): 6,260 s on 32 vCPUs (AMD EPYC).", "HSE06 bands of the undoped cell in VASP (64 atoms): 4,522 s on 32 vCPUs (Intel Xeon).", "HSE06 bands of the undoped cell with carriers in a uniform background in VASP (64 atoms): 6,129 s on 32 vCPUs (Intel Xeon)."]}